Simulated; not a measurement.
{"film": "amorphous In–Ga–Zn oxide (In:Ga:Zn = 3:1:2)", "defect": "one added H", "method": "Plane-wave PAW DFT in VASP 6.6.1, with the potentials In_d, Ga_d_GW, Zn, O and H, at 450 eV, in a periodic amorphous cell of about 72 metal atoms, made self-consistent at the one k-point (¼, ¼, ¼). Each run begins with a rough one in PBEsol, which in a charged cell gives a BRMIX warning, as it starts from neutral atoms. Every run is a single point at a structure that r²SCAN relaxed in our DFT code, in a cell that a learned potential had quenched. A defect's structure is a minimum from a search about one site. It needn't be the lowest there, nor its charge the stable one. The cell has one defect for about 100 O, and a uniform background cancels any charge. Its O are matched to the perfect film's by the least movement, which also names any vacant site, and a distance from the defect is from the nearest of that site and its H. r²SCAN and LAK are meta-GGAs, and HSE06 is a screened hybrid. A quadrupole coupling, as NMR sees it, is C_Q = eQV_zz/h, where V_zz is the largest principal value in size of the electric field gradient at the nucleus, with the atoms at rest and no spin. η is that tensor's asymmetry, from 0 to 1, and near 1 the sign of C_Q means little. Q is 2.85783 for ²H, −25.58 for ¹⁷O, 772 for ¹¹⁵In, 107 for ⁷¹Ga and 122 for ⁶⁷Zn, in mb (Pyykkö, Mol. Phys. 116, 1328, 2018), the last good to 8%. The cores are frozen, so their polarisation is left out. The atoms described are any H, any hydroxyl's O, the nearest metal to any H on metal and, where electrons are trapped, the nearby metal or pair of metals whose spheres gain most s electrons in r²SCAN. Beside an H, those must also match the metals that hold the electrons in our DFT code. If that leaves no O or no metal, the most changed one is added, which is that within 4 Å whose 1s level the defect moves most, up or down. In, Ga and Zn count as bonded to O within 2.65, 2.35 and 2.5 Å, and to H within 2.45, 2.2 and 2.25, and H to O within 1.3.", "film's_making": "The film is modelled by 7 cubic, periodic and stoichiometric cells of 168 atoms, with no surface and no hydrogen of their own. A learned potential cooled each from a melt, at 10 K/ps from 1,900 to 700 K, at no pressure. 1 more of this film's cells was dropped for beginning to crystallise. r²SCAN relaxed the cells to zero pressure, though a cube keeps a shear stress of about 1 GPa, and aged them: it put a vacancy (neutral, and +2) or a proton at each O, or a hydride beside each metal atom, relaxed, undid that and relaxed again, and kept any form that was over 0.04 eV lower with no O–O or metal–metal bond. A wider search can still find lower ones. A sputtered or ALD film isn't made so, and its structure may differ.", "known_errors": "Against PySCF's r²SCAN with all electrons in 11 small molecules, the gradients at In, Ga and Zn were on average 10 to 12% too small with the usual potentials, and 2 to 4% with semicore ones, which free the next s and p shells. With either they were about 4% too small at O, and 3% too large at H. In four cells of amorphous InGaZnO₄, semicore potentials raised In's by 10%, Ga's by 9% and Zn's by 4%. No value here is corrected for that. In five defects' cells with the usual potentials, a cutoff of 600 eV or four k-points moved an element's in r²SCAN by under 1% on average. No larger cell was tried, and no second code has repeated a film.", "lab_check": "Against seven measured couplings of Zn, Ga and O in crystalline oxides and hydroxides, r²SCAN's median miss was 20%, which misses our bar of 15%, LAK's 20% and HSE06's 18%. r²SCAN's were 20 to 26% too small at three Ga, 43% at the one Zn, and up to 17% too large at three O. With semicore potentials, which we tried afterwards, its median miss was 18%. We found none at In or H, or in a film.", "series": "Quadrupole couplings: added H atoms in amorphous In–Ga–Zn oxide (In:Ga:Zn = 3:1:2)", "cell": {"name": "cell 4, site 155", "atoms_with_no_defect": "In36 Ga12 Zn24 O96", "side_Å": 12.93, "film's_density_g/cm³": 6.19}, "charge": "−1", "hydrogen_is": "H on metal", "atoms_within_4_Å_of_the_defect_or_described_below,_by_their_numbers_in_this_cell,_xyz_in_Å": "H 168: 0.00 0.00 0.00; Zn 51: 0.90 -0.79 1.32; In 25: -1.01 1.38 0.58; O 164: 0.25 -2.20 -0.07; Ga 45: 0.92 -1.45 -1.60; O 132: 1.96 0.04 -1.47; O 124: 0.48 1.15 2.21; Zn 50: -1.72 -1.89 -0.19; O 155: -2.55 -0.43 0.76; O 96: 0.45 2.79 -0.15; O 123: -2.14 1.44 -1.29; O 156: -0.56 -1.25 -2.71; O 150: 2.83 -1.15 1.40; In 10: -1.29 0.76 -3.13; O 136: 0.70 -1.50 3.17; In 12: 1.64 2.86 1.55; In 15: 3.74 -0.06 -0.17; O 95: 0.52 1.84 -3.26; O 143: -1.99 3.04 1.23; O 82: 3.35 2.00 0.28; In 17: -0.24 0.20 3.96", "about_this_form": ["This form came from a search for H on metal, which usually isn't the lowest at this charge: in r²SCAN a hydroxyl beside a metal–metal bond is often lower."], "nuclei": [{"nucleus": "²H of atom 168", "is": "an H on metal", "neighbours_(and_how_many_O_each_metal_has)": "Zn at 1.78 Å (4 O), In at 1.81 Å (5 O); nearest O at 2.22 and 2.45 Å", "C_Q_MHz": {"r²SCAN": 0.048, "LAK": 0.05, "HSE06": 0.049}, "η": {"r²SCAN": 0.75, "LAK": 0.74, "HSE06": 0.78}}, {"nucleus": "¹⁷O of atom 124", "is": "the most changed O within 4 Å", "neighbours_(and_how_many_O_each_metal_has)": "In at 2.12 Å (4 O), In at 2.17 Å (5 O), Zn at 2.18 Å (4 O), In at 2.22 Å (5 O)", "from_the_defect_Å": 2.54, "in_the_perfect_film": "Zn at 2.02 Å (4 O), In at 2.13 Å (5 O), In at 2.17 Å (4 O), In at 2.26 Å (5 O)", "moved_from_there_Å": 0.34, "in_the_perfect_film_in_r²SCAN": {"C_Q_MHz": 1.17, "η": 0.33}, "C_Q_MHz": {"r²SCAN": -3.03, "LAK": -2.8, "HSE06": -3.29}, "η": {"r²SCAN": 0.24, "LAK": 0.21, "HSE06": 0.27}}, {"nucleus": "⁶⁷Zn of atom 51", "is": "the nearest metal to an H on metal", "neighbours": "O at 1.97, 1.99, 2.08 and 2.18 Å; H at 1.78 Å; nearest metal Zn at 2.82 Å", "from_the_defect_Å": 1.78, "in_the_perfect_film": "O at 1.93, 1.94, 1.97 and 2.02 Å; nearest metal Zn at 2.78 Å", "moved_from_there_Å": 0.19, "in_the_perfect_film_in_r²SCAN": {"C_Q_MHz": 16.9, "η": 0.33}, "C_Q_MHz": {"r²SCAN": 12.0, "LAK": 12.4, "HSE06": 12.4}, "η": {"r²SCAN": 0.88, "LAK": 0.92, "HSE06": 0.93}}], "other_atoms_within_4_Å": {"columns": "the atom (and its neighbours), its distance from the defect in Å, C_Q in MHz in the perfect film in r²SCAN, the same here in r²SCAN, LAK and HSE06, and η here in r²SCAN", "rows": ["In 25 (5 O and 1 H, was 5 O) 1.81 -106 -335 -337 -356 0.49", "O 164 (InGaZn2) 2.22 2.62 -2.86 -2.86 -2.96 0.76", "Ga 45 (4 O) 2.34 18.6 19.5 19.7 20.3 0.70", "O 132 (InGa2) 2.45 5.04 5.34 5.10 5.52 0.54", "Zn 50 (4 O) 2.56 21.6 21.2 21.7 21.5 0.55", "O 155 (In3Zn) 2.70 1.35 -1.94 -1.85 -2.07 0.28", "O 96 (In3Zn, was In3) 2.83 5.01 -3.52 -3.29 -3.72 0.97", "O 123 (In3Ga) 2.89 1.90 1.92 1.90 1.98 0.96", "O 156 (In2GaZn) 3.04 2.07 2.15 2.06 2.18 0.37", "O 150 (In2Zn2) 3.36 -2.63 -2.25 -2.10 -2.36 0.09", "In 10 (6 O) 3.47 174 220 218 231 0.29", "O 136 (InZn3) 3.57 -3.88 -3.78 -3.52 -3.99 0.46", "In 12 (5 O) 3.64 331 -281 -279 -297 0.66", "In 15 (6 O) 3.75 -75 -64 -64 -68 0.57", "O 95 (In3Ga) 3.78 2.13 2.28 2.07 2.47 0.07", "O 143 (In2Zn) 3.84 4.85 4.95 4.60 5.22 0.16", "O 82 (In3Zn) 3.91 2.67 2.81 2.69 2.96 0.64", "In 17 (4 O) 3.97 -358 -358 -353 -383 0.42"]}, "run_times": ["r²SCAN ground state, with core levels and field gradients, in VASP, 2 runs (168 to 169 atoms): 714 to 1,009 s each on 16 vCPUs (Intel Xeon).", "LAK ground state, with core levels and field gradients, in VASP (169 atoms): 1,018 s on 16 vCPUs (AMD EPYC).", "HSE06 ground state, with core levels and field gradients, in VASP (169 atoms): 3,320 s on 16 vCPUs (AMD EPYC)."]}